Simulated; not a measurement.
{"formula": "K2NpPuN4", "space_group": "P2/m", "property": "orbital make-up of the electronic states", "method": {"name": "r²SCAN, with Löwdin's projections of the states", "program": "our DFT code", "known_error": "In our tests on 61 crystals, our DFT code and VASP agreed within 0.05 eV on a centre and 1 point on a share nine times in ten, but another choice of orbitals often changes a share by 10 to 60% of itself, and typically moves a centre by 0.1 eV, or by 0.3 for an early metal's d and 0.7 for a metal's p."}, "notes": ["Our DFT code projects the states on free atoms' orbitals, made orthogonal by Löwdin's method, and our own script averages over energy, so counts and shares are approximate.", "The remaining notes are on the crystal's structure and ground state.", "A partly filled 5f shell has several states in r²SCAN, and a calculation can end in one that is up to 0.1 eV per atom above the lowest, with another gap and another ranking of the magnetic orders.", "The ground state's moments on neptunium and plutonium are the spins alone, without the orbital moments that spin–orbit coupling brings. The real moments on neptunium and plutonium, and their order, may be quite different, or they may vanish.", "r²SCAN can choose the wrong magnetic order, or give one to a crystal that really has none."], "caution": "The crystal's structure or ground state is in some doubt; see the notes after the results.", "structure": {"cell": {"a": 6.054, "b": 3.539, "c": 6.654, "beta": 107.51}, "sites": [["K", "1a", 0, 0, 0], ["K", "1e", 0.5, 0.5, 0], ["Np", "1f", 0, 0.5, 0.5], ["Pu", "1g", 0.5, 0, 0.5], ["N", "2m", 0.2092, 0, 0.663], ["N", "2n", 0.2569, 0.5, 0.3404]], "relaxed_in": "r²SCAN", "starting_structure": "a calculated one from the Alexandria database"}, "values": {"filled_shells": null, "shares_of_the_band_edges_percent": null}, "ground_state": {"method": "r²SCAN", "program": "our DFT code", "energy_above_hull_meV_per_atom": 0, "magnetic_order": "ferromagnetic", "kind_of_order_is_decided_in_this_method": false}, "notes_on_the_results": {"notes": ["A run for this analysis departs from the ground state's: the bands overlap by at least 0.11 eV where they had a gap of 0.51, though this report still divides filled states from empty ones at the valence-band top. So one of the two isn't converged, or they are in different states. For that reason its figures, which follow, don't count as the crystal's values. Filled states per atom, of the shells that this analysis covers, with their centre, and in brackets their mean energies around the 10% and the 90% mark: K 3p, 6.0 electrons at −15.26 eV (−15.75 to −14.74); Np 6d, 1.8 electrons at −3.61 eV (−4.60 to −2.18); Np 5f, 3.8 electrons at −1.96 eV (−3.31 to −0.78); Pu 6d, 1.6 electrons at −3.36 eV (−4.47 to −1.94); Pu 5f, 5.2 electrons at −1.63 eV (−3.11 to −0.40); N 2p, 3.8 electrons at −2.97 eV (−4.26 to −1.74). Energies are from the valence-band top, and states are counted down to −12 eV, or −17 for K 3p. A shell may have gaps between its marks, and a little weight in a distant band can pull either one far out. The d shells of Np and Pu are wide enough to take in part of their neighbours' states, so their counts can be too high. In reality the 5f states of Np and Pu are much changed by spin–orbit coupling and by correlation, which are left out, so their figures are only a rough guide.", "A run for this analysis departs from the ground state's: the bands overlap by at least 0.11 eV where they had a gap of 0.51, though this report still divides filled states from empty ones at the valence-band top. So one of the two isn't converged, or they are in different states. For that reason its figures, which follow, don't count as the crystal's values. States within 0.3 eV of the valence-band top: 61% Pu 5f, 24% Np 5f, 8% N 2p, 2% Pu 6d, 1% Np 6d and 3% in other orbitals. The highest filled state itself is 86% Pu 5f, 6% N 2p, 3% Np 6d and 5% in other orbitals. States within 0.3 eV of the conduction-band bottom: 63% Pu 5f, 25% Np 5f, 7% N 2p, 2% Np 6d and 1% Pu 6d. The lowest empty state itself is 77% Np 5f, 12% Pu 6d, 7% N 2p and 3% in other orbitals. The analysis covers only Np 6d, Np 5f, Pu 6d, Pu 5f and N 2p, so any other shell, such as the s of K, Np and Pu, counts among the other orbitals, however large its part. The other spin's edge lies 0.62 eV below the top and 0.88 eV above the bottom. The top and the bottom have the same spin. In reality the 5f states of Np and Pu are much changed by spin–orbit coupling and by correlation, which are left out, so their figures are only a rough guide.", "The remaining notes are on the crystal's structure and ground state.", "The magnetic order is undecided, since the lowest states are too close to rank with confidence.", "The gap depends on the order: in r²SCAN and on the same k-points, another state, with opposed spins and no net moment, has a gap that is 0.05 eV wider.", "r²SCAN puts the filled 5f levels of neptunium and plutonium too high and the empty ones too low, so the real gap may be much wider than r²SCAN's. Spin–orbit coupling, which is left out, splits the 5f bands of neptunium and plutonium, and may change the band gap markedly."]}, "run_times": {"this_property": ["Our DFT code, r²SCAN single point with density of states, 2 runs (8 atoms, 1,440-point k-mesh for the density of states, spin-polarised): 2.1 min (200 k-points) and 4.2 min (588 k-points) on 16 vCPUs (Intel Xeon)."]}}